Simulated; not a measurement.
{"formula": "ErVO4", "space_group": "I4_1/amd", "property": "lattice thermal conductivity", "of": {"temperature_K": 300}, "method": {"name": "the phonons' Boltzmann equation with three-phonon, four-phonon and isotope scattering, and wave-like tunnelling between branches, on forces from r²SCAN", "program": "Our DFT code, phono3py 4.13 and FourPhonon 1.3, with our own scripts for the force constants", "known_error": "In our test of r²SCAN near 300 K on 44 crystals that are bonded in three dimensions, it lay typically 13% above single crystals' measured values and 50% above polycrystals', and one in ten was off by a factor of 2."}, "notes": ["The conductivity is a mean over directions, for the perfect lattice as it is at 0 K, whether or not that survives to this temperature.", "The force constants were fitted to the forces in 76 randomly displaced supercells, with Born charges found by perturbation theory in our DFT code with r²SCAN.", "The strongest bonds set the cubic forces' share, which says little of a loosely held atom.", "The carriers' medians are weighted by the heat that each mode carries, and that of the free path needn't be the product of the other two. These medians follow whichever modes still carry the heat, so more scattering can raise them.", "Branches are counted from the lowest at each wavevector.", "The phonons' mesh has 686 wavevectors, and a listed mode's share of the heat is that of all its equivalent wavevectors together. The modes nearest Γ also stand for the longer waves that the mesh misses, so their shares, and those of the lowest frequencies, depend on the mesh.", "Tunnelling between branches is in the conductivity, and is left out of the shares of the heat and of the medians.", "The 4f levels of Er, which scatter phonons and hold heat in a real crystal, are left out.", "Wavevectors q are in the reciprocal axes of the conventional cell.", "Our tests of these vibrations against measurement had no crystal with a partly filled 4f shell in the core.", "The remaining notes are on the crystal's structure and ground state.", "Er is calculated as trivalent, with its 4f electrons held in the core, so their moment and levels are left out. Its PAW file is pslibrary's, regenerated with an added f projector that was set by agreement with VASP.", "The gap in r²SCAN is usually too narrow, but the 4f levels that are left out, above all Pr's and Tb's, can really lie inside a wide gap, and make the real one narrower still."], "structure": {"origin_choice": 2, "cell": {"a": 7.06, "c": 6.233}, "sites": [["Er", "4a", 0, 0.75, 0.125], ["V", "4b", 0, 0.25, 0.375], ["O", "16h", 0, 0.0646, 0.1996]], "relaxed_in": "r²SCAN", "starting_structure": "a measured one from the Crystallography Open Database"}, "values": {"conductivity_W_per_m_K": 7.8, "conductivity_by_axis_W_per_m_K": {"a": 7.2, "b": 7.2, "c": 8.9}, "isotopically_pure_conductivity_W_per_m_K": 7.8, "conductivity_in_100_nm_grains_W_per_m_K": 5.4, "conductivity_by_axis_within_one_100_nm_grain_W_per_m_K": {"a": 4.9, "b": 4.9, "c": 6.4}, "frequency_below_which_heat_is_carried_in_100_nm_grains_cm-1": {"50%": 79, "90%": 300}, "percent_of_heat_by_the_lowest_three_branches_in_100_nm_grains": 68, "lattice_thermal_diffusivity_mm2_per_s": 3.3, "isochoric_heat_capacity_MJ_per_m3_K": 2.37, "heat_carriers": {"median_free_path_nm": 33, "median_speed_km_per_s": 2.9, "median_lifetime_ps": 10.0, "percent_of_heat_capacity_that_carries_half_the_heat": 1.5}, "frequency_below_which_heat_is_carried_cm-1": {"50%": 65, "90%": 184}, "percent_of_heat_by_frequency_cm-1": {"0 to 50": 30, "50 to 100": 45, "100 to 150": 12, "150 to 200": 4, "200 to 250": 1, "250 to 300": 1, "300 to 350": 3, "over 350": 4}, "percent_of_heat_by_branch": {"1": 34, "2": 24, "3": 19, "4": 1, "5": 3, "6": 4, "7 to 36": 15}, "modes_that_carry_the_most_heat": [{"branch": 1, "at": "q = (1/7, 0, 0)", "equivalent_wavevectors": 4, "frequency_cm-1": 12, "speed_km_per_s": 1.8, "lifetime_ps": 330, "percent_of_heat": 3.9}, {"branch": 3, "at": "q = (1/7, 0, 1/7)", "equivalent_wavevectors": 8, "frequency_cm-1": 65, "speed_km_per_s": 6.3, "lifetime_ps": 14, "percent_of_heat": 3.6}, {"branch": 3, "at": "q = (1/7, 0, 0)", "equivalent_wavevectors": 4, "frequency_cm-1": 44, "speed_km_per_s": 6.3, "lifetime_ps": 24, "percent_of_heat": 3.4}, {"branch": 3, "at": "q = (1/7, 1/7, 1/7)", "equivalent_wavevectors": 8, "frequency_cm-1": 72, "speed_km_per_s": 5.8, "lifetime_ps": 13, "percent_of_heat": 2.7}, {"branch": 1, "at": "q = (1/7, 0, 1/7)", "equivalent_wavevectors": 8, "frequency_cm-1": 26, "speed_km_per_s": 2.6, "lifetime_ps": 52, "percent_of_heat": 2.5}, {"branch": 2, "at": "q = (1/7, 0, 0)", "equivalent_wavevectors": 4, "frequency_cm-1": 20, "speed_km_per_s": 2.9, "lifetime_ps": 79, "percent_of_heat": 2.4}, {"branch": 2, "at": "q = (1/7, 0, 1/7)", "equivalent_wavevectors": 8, "frequency_cm-1": 41, "speed_km_per_s": 4.0, "lifetime_ps": 21, "percent_of_heat": 2.3}, {"branch": 2, "at": "q = (2/7, 1/7, 0)", "equivalent_wavevectors": 8, "frequency_cm-1": 48, "speed_km_per_s": 4.9, "lifetime_ps": 18, "percent_of_heat": 2.1}], "heat_capacity_weighted_anharmonic_linewidth_percent_of_frequency": 2.1, "cubic_forces_at_classical_thermal_displacements_percent_of_harmonic": 14, "four_phonon_percent_of_heat_carrying_phonons_scattering": 6, "tunnelling_percent_of_conductivity": 5}, "ground_state": {"method": "r²SCAN", "program": "our DFT code", "energy_above_hull_meV_per_atom": 0, "magnetic_order_without_4f_moments": "none"}, "notes_on_the_results": {"notes": ["The conductivity would be 7% higher without four-phonon scattering, and 1% higher in the relaxation-time approximation.", "Our own correction for the longest sound waves, which phono3py's mesh samples poorly, gives 11% of the conductivity.", "The grains' walls are taken to scatter every phonon. The conductivity in grains includes 0.36 W/(m K) of tunnelling, which was calculated again with the walls' scattering added to the modes' widths. The values by axis within one grain include tunnelling.", "Tunnelling isn't calculated again for the mean values without four-phonon scattering and with one isotope of each element, but is held at 0.35 W/(m K).", "By the fitted force constants, the lowest optical mode at Γ is 94 cm⁻¹, moving the atoms mostly perpendicular to c, with 100% of its kinetic energy on O; and the lowest mode of the waves that double the cell, at the zone-boundary point q = (0, 0, 1), is 54 cm⁻¹, moving the atoms mostly perpendicular to c, with 66% of its kinetic energy on Er, 17% on O and 17% on V. A mode can be low because its atoms are heavy, so these shares needn't show which atom is held most loosely.", "A separate calculation of its harmonic spectrum, by frozen waves, found no imaginary mode at its own wavevectors."]}, "run_times": {"this_property": ["Drawing of randomly displaced supercells: 1 s on 4 vCPUs (Intel Xeon).", "Our DFT code, r²SCAN single point, 42 runs: from 10 s (36 atoms, 2×2×2 k-mesh) to 59 s (60 atoms, 12 k-points) on 4 vCPUs, summing to 18 min.", "Our DFT code, r²SCAN single point, 38 runs: from 7 s (48 atoms, 12 k-points) to 40 s (60 atoms, 6 k-points) on 16 vCPUs, summing to 7.6 min.", "Our DFT code, r²SCAN DFPT permittivity and Born charges with their ground state (12 atoms, 4×4×4 k-mesh): 27 s on 16 vCPUs (AMD EPYC).", "phono3py and FourPhonon, phonon Boltzmann transport with three-phonon scattering and randomly sampled four-phonon processes, after a fit of force constants to given forces (12 atoms, 686 three-phonon q-points): 2.5 min on 16 vCPUs (Intel Xeon).", "Together these used 4.0 vCPU-hours."]}}